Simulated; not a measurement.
{"film": "amorphous In–Ga oxide (In:Ga = 2:1)", "defect": "an oxygen vacancy", "method": "Plane-wave PAW DFT in VASP 6.6.1, with the potentials In_d, Ga_d_GW, Zn, O and H, at 450 eV, in a periodic amorphous cell of about 72 metal atoms, made self-consistent at the one k-point (¼, ¼, ¼). Each run begins with a rough one in PBEsol, which in a charged cell gives a BRMIX warning, as it starts from neutral atoms. Every run is a single point at a structure that r²SCAN relaxed in our DFT code, in a cell that a learned potential had quenched. A defect's structure is a minimum from a search about one site. It needn't be the lowest there, nor its charge the stable one. The cell has one defect for about 100 O, and a uniform background cancels any charge. Its O are matched to the perfect film's by the least movement, which also names any vacant site, and a distance from the defect is from the nearest of that site and its H. r²SCAN and LAK are meta-GGAs, and HSE06 is a screened hybrid. A shift is a core electron's binding energy, as XPS sees it, less its element's mean in the perfect cell. An initial-state shift has no hole, and is that of the depth of r²SCAN's 1s level, for the metals too. A shift with the hole comes from the cost in total energy of taking an electron from one atom's O 1s, In 3d, Ga 2p or Zn 2p shell and out of the cell, while the valence electrons relax, without spin, and the atoms and the other core electrons are held. That cost less the 1s level's depth is set against its mean over eight O, or two atoms of that metal, drawn at random from the perfect cell, and the difference is added to the initial-state shift. A defect's cell is aligned with the perfect one on the levels of the half of the atoms that lie furthest from the defect. The atoms described are any hydroxyl's O, the nearest metal to any H on metal and, where electrons are trapped, the nearby metal or pair of metals whose spheres gain most s electrons in r²SCAN. Beside an H, those must also match the metals that hold the electrons in our DFT code. If that leaves no O or no metal, the most changed one is added, which is that within 4 Å whose 1s level the defect moves most, up or down. In, Ga and Zn count as bonded to O within 2.65, 2.35 and 2.5 Å, and to H within 2.45, 2.2 and 2.25, and H to O within 1.3.", "film's_making": "The film is modelled by 8 cubic, periodic and stoichiometric cells of 180 atoms, with no surface and no hydrogen of their own. A learned potential cooled each from a melt, at 10 K/ps from 1,900 to 700 K, at no pressure. r²SCAN relaxed the cells to zero pressure, though a cube keeps a shear stress of about 1 GPa, and aged them: it put a vacancy (neutral, and +2) or a proton at each O, or a hydride beside each metal atom, relaxed, undid that and relaxed again, and kept any form that was over 0.04 eV lower with no O–O or metal–metal bond. A wider search can still find lower ones. A sputtered or ALD film isn't made so, and its structure may differ.", "known_errors": "An initial-state shift can have the wrong sign beside a defect: in our first 450 or so defects, r²SCAN's hole added 0.4 to 1.0 eV at a hydroxyl, and took 0.3 to 1.0 eV from a metal with trapped electrons, 0.2 ± 0.1 from a hydride's metal and 0.1 ± 0.2 from an O beside a vacancy. Beside a charged defect that was alone, with no free carriers, the shifts would be roughly 0.2 eV higher for each positive charge and lower for each negative one, which can be 100% of them, and that isn't added. The few drawn atoms leave the zero of the shifts with a hole unsure by about 0.04 eV, or 8% of a shift of 0.5 eV. In five defects' cells, a cutoff of 600 eV or four k-points moved r²SCAN's shifts by at most 0.01 eV, or 2% of their mean size. Between gases, such shifts were within about 5% of those of PySCF with all electrons, though each metal had only two or three gases. No larger cell was tried, and no second code has repeated a film.", "lab_check": "Against hydroxyls' measured O 1s shifts in eight crystalline hydroxides and oxyhydroxides, r²SCAN's were 14% (0.16 eV) off on average, mostly too small, which passes our bar of 25%. LAK's and HSE06's were 12% off. In amorphous InGaZnO₄, ZnGa₂O₄ and ZnAl₂O₄, seven separations of O 1s from a metal's line, less the same in that metal's own oxide, were 92% (0.23 eV) off in r²SCAN, which misses that bar, though the sources themselves scatter by 0.1 to 0.3 eV. The shifts of metal–metal bonds in GaSe and InSe had the right sign and were 33% too small, but are too few for a test. No shift at a vacancy or a hydride was checked.", "series": "XPS shifts: oxygen vacancies in amorphous In–Ga oxide (In:Ga = 2:1)", "cell": {"name": "cell 6, site 78", "atoms_with_no_defect": "In48 Ga24 O108", "side_Å": 13.28, "film's_density_g/cm³": 6.44}, "charge": "+2", "metals_about_the_vacant_site_in_the_perfect_film": "In4", "atoms_within_4_Å_of_the_defect_or_described_below,_by_their_numbers_in_this_cell,_xyz_in_Å": "the vacant site: 0.00 0.00 0.00; O 98: 1.21 0.44 1.43; In 9: -1.01 -0.68 1.95; In 6: 1.88 1.51 -0.35; In 12: 0.78 -1.54 -1.76; O 129: 2.32 -0.33 -1.13; O 127: 0.20 2.60 -0.54; O 107: -2.09 1.11 1.40; In 3: -1.81 2.06 -0.67; In 15: 2.06 -1.46 1.58; O 132: -2.47 -1.55 0.65; O 159: -1.06 -2.30 -1.73; O 79: -1.95 0.79 -2.28; O 78: 0.19 -2.42 1.97; O 131: 2.02 -2.80 0.02; O 109: -0.60 0.73 3.53; Ga 50: -2.31 -2.94 -0.55; In 37: 0.94 2.10 3.09; O 168: 0.05 -0.92 -3.76; In 31: -3.84 0.05 0.69", "about_this_form": ["The perfect film here is a lower form of the cell, to which the search for this defect led, though the drawn atoms are the first form's."], "atoms": [{"line": "O 1s of atom 129", "is": "the most changed O within 4 Å", "neighbours_(and_how_many_O_each_metal_has)": "In at 2.05 Å (5 O), In at 2.06 Å (5 O), In at 2.16 Å (6 O)", "from_the_defect_Å": 2.6, "in_the_perfect_film": "In at 2.04 Å (6 O), In at 2.09 Å (6 O), In at 2.18 Å (5 O)", "moved_from_there_Å": 0.21, "initial-state_shift_in_r²SCAN_eV": 0.76, "of_which_the_change_from_the_perfect_film_eV": 0.64, "shift_with_the_hole_eV": {"r²SCAN": 0.63, "LAK": 0.63, "HSE06": 0.7}}, {"line": "In 3d of atom 12", "is": "the most changed metal within 4 Å", "neighbours": "O at 1.99, 2.06, 2.09, 2.22 and 2.52 Å; nearest metal Ga at 2.99 Å", "from_the_defect_Å": 2.46, "in_the_perfect_film": "O at 2.06, 2.12, 2.18, 2.18 and 2.22 Å; nearest metal Ga at 3.17 Å", "moved_from_there_Å": 0.38, "initial-state_shift_in_r²SCAN_eV": 0.63, "of_which_the_change_from_the_perfect_film_eV": 0.52, "shift_with_the_hole_eV": {"r²SCAN": 0.53, "LAK": 0.53, "HSE06": 0.59}}], "other_atoms_within_4_Å": {"columns": "the atom (and its neighbours), its distance from the defect in Å, its initial-state shift in r²SCAN, and the change in that from the perfect film, in eV", "rows": ["O 98 (In4, was In3) 1.92 0.72 0.38", "In 9 (6 O) 2.30 0.34 0.41", "In 6 (5 O, was 6 O) 2.43 0.36 0.35", "O 127 (In3) 2.66 0.04 0.25", "O 107 (In3Ga) 2.75 0.57 0.14", "In 3 (5 O) 2.82 0.33 0.12", "In 15 (4 O) 2.97 1.00 0.22", "O 132 (In2Ga) 2.99 0.06 0.19", "O 159 (In2Ga) 3.07 -0.04 0.42", "O 79 (In2Ga) 3.10 0.25 0.13", "O 78 (In4) 3.12 0.39 0.03", "O 131 (In3Ga, was In2Ga) 3.46 0.83 0.41", "O 109 (In3Ga) 3.65 0.09 -0.03", "Ga 50 (4 O) 3.78 -0.21 0.17", "In 37 (6 O) 3.85 0.35 0.01", "O 168 (In4) 3.87 0.28 0.05", "In 31 (5 O) 3.90 0.11 0.26"]}, "initial-state_shifts_in_r²SCAN_of_the_cell's_107_O": {"mean_change_from_the_perfect_film_of_the_11_within_4_Å_eV": 0.24, "greatest_eV": {"here": 0.93, "at_the_same_sites_in_the_perfect_film": 0.72}, "number_over_+0.8_eV": {"here": 4, "at_the_same_sites_in_the_perfect_film": 0}}, "rough_addition_to_the_shifts_beside_the_defect_if_it_were_alone,_with_no_background_or_free_carriers,_as_a_point_charge_in_the_film's_calculated_static_permittivity_eV": 0.34, "mean_seconds_for_one_hole_on_16_vCPUs,_with_the_last_two_starting_from_r²SCAN's_orbitals": {"the start in PBEsol": 200, "r²SCAN": 348, "LAK": 472, "HSE06": 2217}, "run_times": ["r²SCAN ground state, with core levels and field gradients, in VASP, 2 runs (179 to 180 atoms): 432 to 733 s each on 16 vCPUs (AMD EPYC).", "single points with a core hole in r²SCAN, then LAK, then HSE06, in VASP, 2 runs (179 atoms): 3,128 to 3,351 s each on 16 vCPUs (AMD EPYC).", "LAK ground state, with core levels and field gradients, in VASP (179 atoms): 1,109 s on 16 vCPUs (AMD EPYC).", "HSE06 ground state, with core levels and field gradients, in VASP (179 atoms): 2,451 s on 16 vCPUs (AMD EPYC)."]}